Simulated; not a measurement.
{"formula": "TiGe2", "space_group": "Fddd", "property": "phonon-limited electrical resistivity", "method": {"name": "Harmonic phonons and their coupling to the electrons by linear response in r²SCAN, without spin–orbit coupling, and then the Boltzmann equation, whose result our own script scales to the converged plasma energy", "program": "dft", "known_error": "In our tests it gave 0.35 to 1.6 times the measured resistivities of 37 compounds, and typically 0.85 times."}, "notes": ["The mesh of phonons stands for a supercell 15 Å wide. The electrons' smearing of 0.4 eV, with which the phonons were calculated, can hide a weak charge-density wave.", "The resistivity that is given without an axis is the inverse of the conductivity's mean over directions, the mean free path is a mean too, and the plasma energy a root mean square.", "In our tests on 20 superconductors, λ in r²SCAN was typically 1.5 times the value inferred from experiment.", "The remaining notes are on the crystal's structure and ground state.", "A real form can lie above another if it is made at high pressure or temperature. DFT can also misrank two forms, as r²SCAN puts rutile above anatase, and hcp Co above bcc."], "caution": "Some of these results are doubtful; see the notes after them.", "values": {"resistivity_300K_microohm_cm": 14, "resistivity_by_axis_300K_microohm_cm": {"a": 13, "b": 16, "c": 14}, "resistivity_rise_300K_percent_per_K": 0.38, "resistivity_77K_microohm_cm": 1.7, "resistivity_of_8nm_wire_along_best_of_three_axes_300K_microohm_cm": 28, "current_weighted_mean_free_path_300K_nm": 11, "drude_lifetime_300K_fs": 14, "electronic_thermal_conductivity_by_wiedemann_franz_300K_W_per_m_K": 52, "plasma_energy_eV": 5.0, "plasma_energy_by_axis_eV": {"a": 5.1, "b": 5.0, "c": 4.9}, "root_mean_square_fermi_speed_1e6_m_per_s": 0.69, "states_of_both_spins_at_fermi_level_per_eV_per_atom": 0.32, "electron_phonon_coupling_lambda": 0.3, "transport_electron_phonon_coupling": 0.31, "phonon_energy_below_which_half_of_the_transport_coupling_lies_meV": 21, "phonon_energy_below_which_half_of_the_resistivity_at_77K_lies_meV": 17}, "measured": ["Measured: resistivity 20 μΩ cm."], "structure": {"origin_choice": 2, "cell": {"a": 5.031, "b": 8.618, "c": 8.755}, "sites": [["Ti", "8a", 0.125, 0.125, 0.125], ["Ge", "16f", 0.125, 0.4572, 0.125]], "relaxed_in": "r²SCAN", "starting_structure": "a calculated one from the Materials Project"}, "ground_state": {"method": "r²SCAN", "program": "dft", "energy_above_hull_meV_per_atom": 48, "magnetic_order": "none"}, "notes_on_the_results": {"notes": ["In μΩ cm, the resistivity is 1207 times the transport coupling, λ_tr, over the square of the plasma energy in eV, times 0.93 for how fully 300 K excites the phonons, and times 1.00 for the rest: the current favours the states that scatter least, and the bands change within kT of the Fermi level. The rise with temperature and the value at 77 K are by Ziman's formula, which at 77 K lay 10 to 80% above the full Boltzmann equation in our tests.", "The wire is a square one along a, the best of three directions at right angles, whose walls scatter every electron diffusely. Wires in other directions may differ: in our two tests on cubic metals, they gave up to 7% more in NiAl, and about twice as much in ReO₃.", "The mean free path isn't scaled to the converged plasma energy, and its convergence with the mesh for the Fermi surface wasn't checked. With an eighth of the points on the mesh for the Fermi surface, the resistivity comes out 3% lower, and changes by up to 5% along single directions, and the wire's differs by 7%. The full mesh's density of states is within 3% of the converged one. The phonons' own mesh wasn't refined. The phonons were calculated directly at none of the wavevectors that would double the primitive cell, so an instability there could be missed.", "The remaining notes are on the crystal's structure and ground state.", "Another structure of this formula, one built by analogy with a form of HfGe₂, in space group Cmcm, lies 10 meV per atom below the crystal."]}, "run_times": {"this_property": ["r²SCAN single point, 2 runs (6 atoms): 5 s (96 k-points) and 15 s (10×10×10 k-mesh) on 4 vCPUs (AMD EPYC).", "r²SCAN relaxation (6 atoms, 360 k-points, 5 steps): 13 s on 4 vCPUs (AMD EPYC).", "r²SCAN DFPT electron–phonon coupling with its ground state, Boltzmann resistivity and Eliashberg equations (6 atoms, 6×6×6 k-mesh, 3×3×3 q-mesh, 16×16×16 fine k- and q-mesh): 39 min on 60 vCPUs (Intel Xeon).", "Together these used 39 vCPU-hours."]}}